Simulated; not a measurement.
{"title": "On fluorinated monoclinic HfO₂(-111), with 18.3 F per nm², one Hf atom takes 1 acnac in exchange for the surface's halide", "sort": "ligand exchange", "process": "A model of a step in thermal atomic layer etching. Materials and reagents are varied systematically, so this pair needn't be a known or workable etch.", "surface": "fluorinated monoclinic HfO₂(-111), with 18.3 F per nm². The reacting atom is one of the top Hf atoms, chosen for its bonds to F. As prepared it has 5 F and 3 O as neighbours, of which 1 F is terminal. But the starting surface here is a rebuilt form that a search found, 1.19 eV below the prepared one in r²SCAN+rVV10, in which the Hf atom has already come out onto the surface, 6.3 Å from its site, and has 6 F as neighbours. An O and an F have also traded sites 8 Å from that atom, which gives 0.2 eV of that gain.", "notation": "Each energy is that of its equation's right side less the left, so it's negative where energy is released. What isn't in square brackets is a gas. acnac is 4-iminopent-2-en-2-olate.", "series": [{"series": "On fluorides and fluorinated surfaces, a metal atom takes 1 acnac in exchange for the surface's halide", "what_changes": "the surface", "here": "fluorinated monoclinic HfO₂(-111), with 18.3 F per nm²"}, {"series": "On fluorinated monoclinic HfO₂(-111), with 18.3 F per nm², one Hf atom takes 1 of an anionic ligand in exchange for the surface's halide", "what_changes": "the ligand", "here": "acnac"}, {"series": "On fluorinated monoclinic HfO₂(-111), with 18.3 F per nm², one Hf atom takes one acnac after another", "what_changes": "their number", "here": 1}], "method": {"slab": "The slab was cut from the bulk crystal, with 3 trilayers, of which the lowest is held. Some of the top layer's O were each exchanged for two F, at places that were sought with the learned potential PET-MAD and ranked in r²SCAN+rVV10. That layer is an oxyfluoride, with about a quarter of the F below the surface. Its back has the same ending, which is held too. For this record DFT relaxed all but the 48 held atoms of the slab's 132 (Hf₃₆O₄₈F₄₈), in a periodic cell of 11.87 by 12.09 Å at 114° (1.31 nm²) that is 30 Å high.", "dft": "Plane-wave PAW DFT in our DFT code, with a cutoff of 570 eV (around which the plane waves fade out), the Γ point alone, Gaussian smearing of 0.02 eV and a dipole correction. Each gas is one molecule in a box, at the same cutoff. Structures were converged on r²SCAN+rVV10's own forces, to 0.03 eV/Å unless a doubt says otherwise, by our optimiser, in which a learned potential only chooses the next point. Each energy is then a single point with a search for lower electronic states, magnetic ones included. The values in HSE06-D3(BJ), rev-vdW-DF2, RPBE and ωB97M-V are such single points on r²SCAN+rVV10's structures, and not those methods' own minima or saddles. RPBE has no dispersion term, so can put a state that dispersion binds, as it does a large adsorbed molecule, far too high.", "search": "Each changed surface was searched with the potential PET-MAD-S 1.6, learned from r²SCAN without spin, with D3(BJ) added, in 480 to 816 relaxations from random starts, short hot dynamics, ligands placed anew and hops of anions. Only forms in which every ligand is whole and bonded to the reacting atom, and no other metal atom has moved by over 1.6 Å, were counted. Those counts include a deeper search, from new starts and with more moves of anions, for the starting surface, the surface with 1 acnac on its Hf atom and 1 F fewer and the surface without its Hf atom and 4 F. The prepared surface stays the start unless DFT puts another form over 0.1 eV lower. A further search began from a form of the state before that DFT had relaxed. More starts were then made from these states' forms and their relatives' (with other ligands, or more or fewer, on this slab or a like one), and most were first relaxed and ranked with a second learned potential. Such a start led DFT to the given form of [the starting surface], [the surface with 1 acnac on its Hf atom and 1 F fewer] and [the surface without its Hf atom and 4 F]. This record's counts and times leave out that ranking, and the starts that weren't kept. Molecules' shapes and spins were searched with the learned potential OrbMol-v2. DFT relaxed the lowest one or few of each, and its own lowest is given. A lower form may exist."}, "known_errors": ["This sort missed our check against the temperatures at which chlorosilanes and TiCl₄ begin to etch fluoride powders, which tests only an order. Over 17 cases, the energy of an atom's whole removal from one flat face in r²SCAN+rVV10 put 28 of 38 like pairs (74%) in the measured order, where the mark was 75% and chance gives 50%. Those cases rest on seven slabs, and no other ligand or sort of surface was tested.", "A search with twice the effort and another seed led DFT to a form of one of the changed surfaces over 0.1 eV lower in 11 of 46 repeated cases (by up to 1.33 eV). Those repeats were made without any deeper search. On halides, slabs with 1.5 to 2.1 times the atoms changed 12 cases' energies by 0.076 eV on average (2.1% of their mean size), and by at most 0.22. VASP, on the same structures and where it found the same total moments, changed 26 cases' energies by 0.035 eV on average (1.3% of their mean size), and by at most 0.18. A finer k-mesh changed 24 cases' energies by 0.007 eV on average (0.2% of their mean size), and by at most 0.08.", "With two or more ligands on the atom, one search alone can miss a far lower form. ", "Molecules and crystals passed our check of the changes between like cases, against measured or tabulated enthalpies, which include the vibrations that these energies lack. r²SCAN+rVV10's mean errors, with their shares of the enthalpies' mean size, were 0.17 eV (5%) for 19 sublimations of halides, 0.10 eV (9%) for 13 gaseous dimers and adducts, 0.31 eV (33%) for 9 gas reactions that each exchange two to four F for Cl (half of it from InF₃ alone) and 0.33 eV (35%) for 4 reactions that form gaseous acetylacetonates. In the first two groups its values mostly lie above the enthalpies. On r²SCAN+rVV10's structures the four shares were 4, 8, 50 and 52% in HSE06-D3(BJ); 11, 10, 39 and 46% in rev-vdW-DF2; 43, 42, 41 and 53% in RPBE; 4, 5, 35 and 24% in ωB97M-V.", "Energies are electronic ones, extrapolated to no smearing, with no zero-point, thermal or entropy terms and no spin–orbit coupling. They hold for this slab and coverage, and the slab's size wasn't varied for this case.", "These are differences between minima. No barrier was calculated, nor any decomposition of the ligands, and each gas is the one written molecule, though some would condense or form larger ones."], "doubts": ["Some of these results are doubtful; see the notes after them."], "values": [{"quantity": "energy to take up the last ligand from its acid", "definition": "[the starting surface] + Hacnac → [the surface with 1 acnac on its Hf atom and 1 F fewer] + HF", "eV": {"r²SCAN+rVV10": -1.07, "HSE06-D3(BJ)": -1.1, "rev-vdW-DF2": -0.71, "RPBE": 0.7, "ωB97M-V": -1.14}, "agreement": "The 4 methods with dispersion agree on the sign, and span 0.43 eV, or 40% of r²SCAN+rVV10's value. RPBE, without dispersion, has the opposite sign to r²SCAN+rVV10."}, {"quantity": "energy for the atom to leave with its ligands", "definition": "[the surface with 1 acnac on its Hf atom and 1 F fewer] → [the surface without its Hf atom and 4 F] + HfF₃(acnac)", "eV": {"r²SCAN+rVV10": 3.6, "HSE06-D3(BJ)": 3.43, "rev-vdW-DF2": 2.76, "RPBE": 0.43, "ωB97M-V": 3.7}, "agreement": "The 4 methods with dispersion agree on the sign, and span 0.94 eV, or 26% of r²SCAN+rVV10's value. RPBE, without dispersion, has the same sign as r²SCAN+rVV10."}, {"quantity": "energy for the atom to leave as its plain halide", "definition": "[the starting surface] → [the surface without its Hf atom and 4 F] + HfF₄", "eV": {"r²SCAN+rVV10": 2.78, "HSE06-D3(BJ)": 2.59, "rev-vdW-DF2": 2.19, "RPBE": 1.03, "ωB97M-V": 2.87}, "agreement": "The 4 methods with dispersion agree on the sign, and span 0.68 eV, or 24% of r²SCAN+rVV10's value. RPBE, without dispersion, has the same sign as r²SCAN+rVV10."}, {"quantity": "energy of the whole removal from this site", "definition": "[the starting surface] + Hacnac → [the surface without its Hf atom and 4 F] + HfF₃(acnac) + HF", "eV": {"r²SCAN+rVV10": 2.52, "HSE06-D3(BJ)": 2.33, "rev-vdW-DF2": 2.04, "RPBE": 1.13, "ωB97M-V": 2.56}, "agreement": "The 4 methods with dispersion agree on the sign, and span 0.52 eV, or 21% of r²SCAN+rVV10's value. RPBE, without dispersion, has the same sign as r²SCAN+rVV10."}], "notes": ["With 1 acnac, 1 of the surface's own O has changed site. That state's energy includes this, on which the methods can differ much."], "states": {"about": "All of these are r²SCAN+rVV10's, unless a key names another method. An atom's number is its place in the cell, and a bonded neighbour is any atom within about 1.3 times the sum of the covalent radii. A slab's gap and edges are those of the whole thin slab at its k-points, surface states and underside included, so they aren't the material's own. Where a molecule has no bound empty level, its LUMO is a state of its box. The dipole is the whole cell's, and is positive where its positive end is on top. Numbers differ from state to state. Positions are those of the reacting atom, its ligands and their bonded neighbours, or of the atoms around a vacancy, with the vacuum along +z.", "each": [{"state": "the starting surface", "formula": "Hf₃₆O₄₈F₄₈", "other_starts_relaxed_by_dft_lie_higher_by_eV": [0.22, 0.35, 0.62, 0.67, 0.68, 0.76, 0.77, 0.9, 1.19], "bonded_neighbours_Å": {"Hf112": "F127 1.88, F131 1.89, F95 1.89, F125 2.19, F130 2.20, F128 2.22"}, "bonds_that_tie_it_to_the_surface_Å": {"Hf112": [2.19, 2.2, 2.22]}, "bader_charges_e": {"Hf112": 2.85}, "gap_eV": {"r²SCAN+rVV10": 5.09, "HSE06-D3(BJ)": 6.27}, "band_edges_from_the_vacuum_eV": {"r²SCAN+rVV10": {"highest_filled": -9.91, "lowest_empty": -4.83}, "HSE06-D3(BJ)": {"highest_filled": -10.78, "lowest_empty": -4.51}}, "dipole_e_Å": -0.24, "positions_Å": "F95 0.26 -3.77 18.75; Hf112 -0.50 -2.18 18.07; F125 -1.22 -0.74 16.59; F127 -1.98 -1.86 19.19; F128 0.85 -2.43 16.33; F130 -1.84 -3.41 16.84; F131 0.70 -0.86 18.68"}, {"state": "the surface with 1 acnac on its Hf atom and 1 F fewer", "formula": "Hf₃₆C₅H₈NO₄₉F₄₇", "other_starts_relaxed_by_dft_lie_higher_by_eV": [0.42, 0.47, 0.47, 1.08, 1.15, 1.92, 1.97, 2.05, 2.07], "bonded_neighbours_Å": {"Hf111": "F130 1.88, F127 2.09, F129 2.10, F124 2.17, O132 1.97, N138 2.15"}, "bonds_that_tie_it_to_the_surface_Å": {"Hf111": [2.09, 2.1, 2.17]}, "ligands'_bonds_to_metal_atoms_Å": ["acnac: O132–Hf111 1.97, N138–Hf111 2.15"], "rise_from_its_starting_place_Å": -0.12, "bader_charges_e": {"Hf111": 2.8, "O132": -1.23, "N138": -1.34, "sum over the ligands": -0.44}, "gap_eV": {"r²SCAN+rVV10": 3.51, "HSE06-D3(BJ)": 4.31}, "band_edges_from_the_vacuum_eV": {"r²SCAN+rVV10": {"highest_filled": -6.7, "lowest_empty": -3.19}, "HSE06-D3(BJ)": {"highest_filled": -7.2, "lowest_empty": -2.88}}, "dipole_e_Å": 0.97, "positions_Å": "Hf111 -0.33 -1.97 17.95; F124 -1.08 -0.60 16.45; F127 0.95 -2.41 16.36; F129 -1.70 -3.18 16.92; F130 0.21 -3.36 19.11; O132 -1.48 -0.84 19.09; C133 -1.56 0.47 19.22; C134 -2.90 0.99 19.58; C135 -0.46 1.27 19.03; C136 0.84 0.82 18.70; C137 1.94 1.83 18.69; N138 1.11 -0.45 18.43; H139 -2.88 2.06 19.78; H140 -3.59 0.81 18.74; H141 -3.29 0.45 20.44; H142 -0.59 2.33 19.18; H143 2.12 2.19 19.70; H144 2.87 1.42 18.29; H145 1.64 2.69 18.09; H146 2.10 -0.58 18.20"}, {"state": "Hacnac", "formula": "C₅H₉NO", "bonded_neighbours_Å": {"H1": "N8 1.02"}, "bader_charges_e": {"H1": 0.51, "O2": -1.21, "N8": -1.28}}, {"state": "HF", "formula": "HF", "bonded_neighbours_Å": {"H1": "F2 0.92"}, "bader_charges_e": {"H1": 0.72, "F2": -0.72}}, {"state": "the surface without its Hf atom and 4 F", "formula": "Hf₃₅O₄₈F₄₄", "other_starts_relaxed_by_dft_lie_higher_by_eV": [0.29, 0.32, 0.35, 0.35, 0.69, 0.93, 1.0, 1.0, 1.02, 1.18], "bonded_neighbours_Å": {"F124": "Hf105 1.89", "F126": "Hf111 1.89", "F121": "Hf103 1.89", "Hf105": "F124 1.89, F100 2.22, O93 2.11, O110 2.14, O88 2.18, O86 2.21, O80 2.23", "F123": "Hf106 1.90", "Hf112": "F127 1.87, F116 2.10, F99 2.22, F113 2.43, O85 2.05, O110 2.12, O88 2.14", "Hf106": "F123 1.90, F119 2.18, O89 2.10, O108 2.12, O85 2.14, O91 2.23, O79 2.27"}, "gap_eV": {"r²SCAN+rVV10": 5.04, "HSE06-D3(BJ)": 6.23}, "dipole_e_Å": -0.01, "positions_Å": "Hf105 -3.50 9.35 14.50; Hf106 2.61 13.06 14.53; Hf112 -0.61 10.79 15.18; F121 -6.46 10.78 16.63; F123 2.82 12.85 16.41; F124 -3.72 9.42 16.38; F126 -7.11 7.24 16.94"}, {"state": "HfF₃(acnac)", "formula": "HfC₅H₈NOF₃", "bonded_neighbours_Å": {"Hf1": "F2 1.90, F3 1.90, F4 1.93, O5 2.07, N11 2.19"}, "bader_charges_e": {"Hf1": 2.75, "F2": -0.71, "F3": -0.71, "F4": -0.73, "O5": -1.26, "N11": -1.33}, "homo_lumo_gap_eV": {"r²SCAN+rVV10": 3.74, "HSE06-D3(BJ)": 4.53}, "positions_Å": "Hf1 10.80 9.48 9.12; F2 11.21 10.34 10.76; F3 11.92 8.00 8.69; F4 11.52 10.78 7.89; O5 9.35 8.28 9.97; C6 8.10 8.00 9.86; C7 7.56 6.99 10.81; C8 7.29 8.60 8.91; C9 7.76 9.56 7.99; C10 6.77 10.16 7.04; N11 9.02 9.97 7.96; H12 8.12 6.06 10.69; H13 7.74 7.33 11.83; H14 6.50 6.80 10.67; H15 6.25 8.32 8.86; H16 6.21 10.95 7.55; H17 7.26 10.61 6.17; H18 6.05 9.42 6.70; H19 9.18 10.66 7.23"}, {"state": "HfF₄", "formula": "HfF₄", "bonded_neighbours_Å": {"Hf1": "F5 1.89, F2 1.89, F4 1.89, F3 1.89"}, "bader_charges_e": {"Hf1": 2.78, "F5": -0.69}}]}, "notes_on_the_results": {"doubts": ["In the surface with 1 acnac on its Hf atom and 1 F fewer, 4 atoms that lay over 6 Å from the site have moved by over 0.9 Å, so its energy includes a wider rearrangement, and may depend on the cell."]}, "run_times": ["r²SCAN+rVV10 relaxation in our DFT code, with the learned potential PET-MAD choosing the steps, 36 runs (127 to 146 atoms): 49 to 394 s each on 16 vCPUs (AMD EPYC, AMD EPYC 9755, Intel Xeon).", "r²SCAN+rVV10 single point in our DFT code, with a search for lower electronic states, 36 runs (127 to 146 atoms): 107 to 743 s each on 16 vCPUs (AMD EPYC, AMD EPYC 9755, Intel Xeon, Intel Xeon 6975P-C).", "search for low forms with the learned potential PET-MAD and D3(BJ), 9 runs (127 to 146 atoms): 1,038 to 7,821 s each on 16 vCPUs (AMD EPYC, Intel Xeon).", "search for low forms with the learned potential PET-MAD and D3(BJ), 2 runs (132 atoms): 2,645 to 3,143 s each on 32 vCPUs (AMD EPYC).", "rev-vdW-DF2 single point in our DFT code, with a search for lower electronic states, 4 runs (127 to 146 atoms): 71 to 316 s each on 16 vCPUs (AMD EPYC, AMD EPYC 9755).", "RPBE single point in our DFT code, with a search for lower electronic states, 4 runs (127 to 146 atoms): 51 to 153 s each on 16 vCPUs (AMD EPYC, AMD EPYC 9755).", "HSE06-D3(BJ) single point in our DFT code, with a search for lower electronic states, 4 runs (127 to 146 atoms): 23 to 38 s each on one H100.", "ωB97M-V single point in our DFT code, with a search for lower electronic states, 4 runs (127 to 146 atoms): 56 to 64 s each on one H100.", "search for a molecule's low forms with the learned potential OrbMol-v2, 4 runs (2 to 19 atoms): 16 to 68 s each on 8 vCPUs (AMD EPYC, Intel Xeon).", "r²SCAN+rVV10 relaxation of a molecule in our DFT code, with the learned potential OrbMol-v2 choosing the steps, 4 runs (2 to 19 atoms): 12 to 42 s each on 16 vCPUs (AMD EPYC, Intel Xeon).", "r²SCAN+rVV10 single point of a molecule in our DFT code, with a search for lower electronic states, 3 runs (2 to 16 atoms): 32 to 57 s each on 8 vCPUs (AMD EPYC).", "rev-vdW-DF2 single point of a molecule in our DFT code, with a search for lower electronic states, 3 runs (2 to 16 atoms): 18 to 33 s each on 8 vCPUs (AMD EPYC).", "RPBE single point of a molecule in our DFT code, with a search for lower electronic states, 3 runs (2 to 16 atoms): 9 to 18 s each on 8 vCPUs (AMD EPYC).", "HSE06-D3(BJ) single point of a molecule in our DFT code, with a search for lower electronic states, 2 runs (5 to 16 atoms): 11 to 19 s each on one H200.", "ωB97M-V single point of a molecule in our DFT code, with a search for lower electronic states (16 atoms): 20 s on one H200.", "HSE06-D3(BJ) single point of a molecule in our DFT code, with a search for lower electronic states (2 atoms): 19 s on 8 vCPUs (AMD EPYC).", "ωB97M-V single point of a molecule in our DFT code, with a search for lower electronic states (2 atoms): 66 s on 8 vCPUs (AMD EPYC).", "r²SCAN+rVV10 single point of a molecule in our DFT code, with a search for lower electronic states (19 atoms): 57 s on 16 vCPUs (AMD EPYC).", "rev-vdW-DF2 single point of a molecule in our DFT code, with a search for lower electronic states (19 atoms): 74 s on 16 vCPUs (Intel Xeon).", "RPBE single point of a molecule in our DFT code, with a search for lower electronic states (19 atoms): 53 s on 16 vCPUs (Intel Xeon Platinum 8259CL).", "HSE06-D3(BJ) single point of a molecule in our DFT code, with a search for lower electronic states (19 atoms): 92 s on 16 vCPUs (AMD EPYC).", "ωB97M-V single point of a molecule in our DFT code, with a search for lower electronic states (19 atoms): 309 s on 16 vCPUs (AMD EPYC).", "ωB97M-V single point of a molecule in our DFT code, with a search for lower electronic states (5 atoms): 17 s on one H100."]}